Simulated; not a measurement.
{"formula": "Ti3RuCu2", "space_group": "P4/mmm", "property": "electric field gradients and quadrupole couplings", "method": {"name": "r²SCAN", "program": "dft", "known_error": "In our tests on 74 crystals, none a known magnet or with a U, 83 quadrupole couplings lay typically 10% from the measured ones, but small ones can be far off, and in four salts with nearly degenerate d orbitals Fe's Mössbauer splittings were mostly 1.6 to 3 times too large."}, "notes": ["The gradients are for atoms at rest. Vzz is the tensor's principal value of largest size. A coupling is the size of eQVzz/h, for the isotope's tabulated quadrupole moment Q (Stone, IAEA, INDC(NDS)-0833, 2021). A site's number counts its element's sites in the structure's order.", "The gradients are those of the magnetic state, whose order, uneven filling of the orbitals or slight distortion can give a site a gradient or an asymmetry that the structure's symmetry forbids. Where it makes a site's atoms differ, the largest is given. An NQR line leaves out the hyperfine field of that order, which would split it.", "The remaining notes are on the crystal's structure and ground state.", "r²SCAN can give a metal moments that are too large, or that the real one lacks, and can choose the wrong order."], "caution": "Some of these results are doubtful; see the notes after them.", "values": {"sites": {"Ti1": {"Vzz_1e21_V_per_m2": -0.74, "asymmetry": 0.0, "isotope": "49Ti", "quadrupole_coupling_size_MHz": 4.42, "highest_NQR_line_MHz": 0.947}, "Ti2": {"Vzz_1e21_V_per_m2": 0.27, "asymmetry": 0.0, "isotope": "49Ti", "quadrupole_coupling_size_MHz": 1.63, "highest_NQR_line_MHz": 0.349}, "Ru": {"Vzz_1e21_V_per_m2": -0.58, "asymmetry": 0.0, "isotope": "101Ru", "quadrupole_coupling_size_MHz": 6.41, "highest_NQR_line_MHz": 1.92}, "Cu": {"Vzz_1e21_V_per_m2": 0.11, "asymmetry": 0.0, "Vzz_axis": "along c", "isotope": "63Cu", "quadrupole_coupling_size_MHz": 0.578, "highest_NQR_line_MHz": 0.289}}}, "structure": {"cell": {"a": 3.072, "c": 9.137}, "sites": [["Ti", "1a", 0, 0, 0], ["Ti", "2g", 0, 0, 0.3334], ["Ru", "1d", 0.5, 0.5, 0.5], ["Cu", "2h", 0.5, 0.5, 0.1753]], "relaxed_in": "r²SCAN", "starting_structure": "a calculated one from the Alexandria database"}, "ground_state": {"method": "r²SCAN", "program": "dft", "energy_above_hull_meV_per_atom": 56, "magnetic_order": "ferromagnetic", "kind_of_order_is_decided_in_this_method": false}, "notes_on_the_results": {"notes": ["By Löwdin's projections, Cu's d orbitals hold 9.64 electrons, and dxy + dx²−y² − (dxz + dyz)/2 − dz² is 0.00, with z along the axis of Vzz. These counts move charge from anions to cations, so they compare only between sites with like neighbours, and to about 0.03 electron. A positive imbalance makes Vzz more positive, but uneven p orbitals, which aren't counted, often outweigh it.", "At Ti1, Ti2 and Ru, a coarser mesh of k-points may change the gradient by up to a quarter, or by 0.04 × 10²¹ V/m² where it is small.", "The remaining notes are on the crystal's structure and ground state.", "The magnetic order is undecided, since the lowest states are too close to rank with confidence."]}, "run_times": {"this_property": ["r²SCAN single point with electric field gradients, 2 runs (6 atoms, spin-polarised): 28 s (2,250 k-points) and 46 s (4,332 k-points) on 16 vCPUs (AMD EPYC).", "r²SCAN single point (6 atoms, 1,024 k-points, spin-polarised): 47 s on 4 vCPUs (AMD EPYC).", "Together these used 23 vCPU-minutes."]}}